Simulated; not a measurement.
{"material": "amorphous SiO₂", "defect": "Ga in place of Si", "method": "These results are calculated by density functional theory, in the hybrid HSE06 unless a key names another functional. The film is modelled by 6 periodic cells, with no surface, which were chosen from 12 for a low energy, a wide gap and few dangling bonds. First the learned potential PET-MAD-S 1.6 quenched them from the melt at about 80 K/ps, with springs to keep hot anions from pairing. r²SCAN then aged each by keeping whichever of over 100 local disturbances lowered it, and r²SCAN+rVV10 relaxed it to zero stress. Plain r²SCAN then relaxed its atoms once more. Each site is a random Si atom of a cell. The film only relaxes about the defect, and isn't melted or annealed with it, so an impurity that was there during growth may be bonded otherwise. Our plane-wave PAW DFT code relaxed each charge at fixed volume and spin, first in r²SCAN (500 eV) from distorted starts and from the neighbouring charges' structures, and then in HSE06 (450 eV) from the best of those, at the k-point (¼, ¼, ¼), with Γ too for the band edges. Spin–orbit coupling and zero-point motion are left out. Charged cells have Kumagai and Oba's correction, and vertical levels that of Gake et al., both in our own code, with the film's dielectric constants from perturbation theory in r²SCAN, at Γ in one to three of its cells.", "known_error": "In our tests, mostly on vacancies, H and main-group guests in oxides and nitrides, a site's thermodynamic level in HSE06 moved by 0.05 eV in VASP at the same structures (root mean square), by 0.2 in a cell four times as large, and by 0.2 with 60% more starts, which moved a mean of six sites by 0.1. Most hardly moved, and a few by 1 eV or more. Those starts moved HSE06's vertical levels by 0.4 eV, and formation energies in both HSE06 and r²SCAN by 0.2, apart from two sites in Si₃N₄. Where we compared them, HSE06's gaps of such cells lay from about 1.5 eV under measured ones (SiO₂ and AlN) to about 1 over (Nb₂O₅), so whether a level near an edge is in a real film's gap isn't settled.", "check_against_measurements": "In HSE06, eleven vertical levels in amorphous oxides were 0.9 eV from measured absorption, photoemission and detrapping energies (root mean square), which misses our bar of 0.6, though an absorption also has the attraction that these leave out. The error in a change was 1.2 eV, against 2.1 for predicting none. HSE06's thermodynamic levels in two silicate glasses failed against redox potentials in melts: under 80% of pairs were in order, and changes were worse than predicting none. A melt compensates each charge and these cells don't, and the errors follow the defect's charge, by about 1 eV for each unit.", "warnings": ["Some of these results are doubtful; see the notes after them."], "definitions": "A level is the Fermi level at which two relaxed charges are equal in energy, whatever barrier lies between them. A vertical level keeps the atoms of its first charge, and has no attraction between electron and hole. Each method's edges are its own highest filled and lowest empty levels of the same cell with nothing added. They can be tail states, and they and the film's own traps can lie on the miscoordinated atoms that a fast quench leaves. U is the level at which a charge gains an electron less that at which it loses one. It is given only at sites where every carrier is on or beside the defect, and the spin on the Ga changes in both steps with no bond between anions made or broken, so its mean needn't be the difference of the mean levels. A carrier counts as spread if under about half of it lies in a sphere of 15 atoms' volume. So small a cell can't hold a shallow, hydrogen-like state. A state with no unpaired electron is spin-restricted. Each method has its own state of each charge, which is the lowest that it found, except that one with a spread carrier has to be 0.7 eV lower to count, and one with a carrier trapped elsewhere 0.5 eV. Charges that weren't tried can be lower, as the film itself can trap further carriers. A bond is any contact within 0.45 Å of the covalent radii's sum that no third atom bridges at over 80°. Formation energies have the Fermi level at the method's own valence edge, and exchange atoms with α-Ga and Si. They leave out what the glass itself gained, where undoing the defect shows a gain. If the Ga held all the change, its formal valence would be the charge plus 4. An atom's spin or share is that in its Voronoi cell.", "charges_tried": ["0", "−1", "−2"], "charges_left_out_as_too_large_for_the_cell": ["−3"], "site": "4 of 6", "place_angstrom": [1.66, 4.98, 10.49], "bonds_of_the_Si_that_was_there_in_r2scan": "O at 1.60, O at 1.61, O at 1.61, O at 1.65 Å", "the_host_cells_atoms_by_number_of_bonds_in_r2scan": {"O": {"2": 72}, "Si": {"4": 36}}, "structure_before_relaxing_made_from_the_r2scan_host": {"lattice_angstrom": [[11.41, 0.223, 0.147], [0.223, 12.046, -0.093], [0.147, -0.094, 12.041]], "positions_angstrom": {"O1": [6.45, 6.72, 9.76], "O2": [2.23, 5.91, 9.3], "O3": [4.02, 2.93, 5.45], "O4": [10.4, 8.56, 7.47], "O5": [5.74, 7.65, 3.22], "O6": [7.11, 5.96, 4.76], "O7": [0.32, 7.21, 5.34], "O8": [8.82, 6.35, 10.98], "O9": [1.37, 2.46, 5.57], "O10": [2.19, 7.84, 0.59], "O11": [10.82, 7.59, 9.81], "O12": [8.54, 3.82, 3.38], "O13": [9.56, 9.75, 0.67], "O14": [0.62, 6.13, 2.06], "O15": [2.11, 3.49, 10.1], "O16": [2.99, 0.72, 0.73], "O17": [9.32, 1.79, 11.4], "O18": [7.53, 3.39, 10.34], "O19": [2.1, 5.39, -0.1], "O20": [8.38, 8.29, 9.2], "O21": [4.98, 0.57, 4.84], "O22": [0.73, 9.84, 1.33], "O23": [10.17, 10.09, 9.67], "O24": [11.16, 5.97, 7.54], "O25": [3.62, 11.52, 2.97], "O26": [10.0, 3.88, 6.52], "O27": [7.49, 8.54, 4.92], "O28": [10.43, 8.42, 2.69], "O29": [8.2, 3.86, 0.78], "O30": [3.13, 5.92, 2.19], "O31": [2.86, -0.24, 10.22], "O32": [2.95, 11.1, 7.57], "O33": [11.42, 5.29, 10.76], "O34": [10.65, 7.32, 0.34], "O35": [8.27, 2.16, 5.46], "O36": [7.47, 8.48, 11.68], "O37": [3.11, 10.21, 0.08], "O38": [9.35, 5.94, 2.15], "O39": [6.85, 1.59, 12.06], "O40": [8.44, 2.44, 8.03], "O41": [0.8, 11.22, 8.96], "O42": [5.89, 10.27, 3.75], "O43": [2.76, 7.3, 4.4], "O44": [5.35, 11.64, 11.32], "O45": [9.19, 6.81, 5.99], "O46": [11.1, 11.71, 11.49], "O47": [2.26, 4.69, 4.49], "O48": [6.73, 4.58, 8.16], "O49": [2.59, 4.38, 7.09], "O50": [1.54, 11.88, 5.49], "O51": [7.61, 9.15, 2.22], "O52": [5.39, 0.44, 1.81], "O53": [3.8, 2.08, 2.99], "O54": [6.28, 2.6, 3.87], "O55": [11.81, 1.99, 10.95], "O56": [10.29, 11.2, 2.79], "O57": [11.46, 3.49, 8.66], "O58": [3.84, 10.42, 5.31], "O59": [6.74, 5.4, 2.25], "O60": [1.11, 9.35, 10.81], "O61": [11.14, 1.33, 4.03], "O62": [2.44, 7.03, 6.97], "O63": [10.72, 1.42, 1.46], "O64": [1.68, 9.3, 5.96], "O65": [4.7, 5.42, 4.09], "O66": [1.8, 1.4, 8.53], "O67": [9.22, 4.8, 8.84], "O68": [4.54, 5.96, 8.07], "O69": [8.6, 1.27, 3.06], "O70": [7.46, 11.13, 0.4], "O71": [6.77, 7.05, 7.12], "O72": [10.57, 1.37, 6.57], "Si73": [7.89, 2.45, 3.93], "Si74": [8.23, 4.77, 2.11], "Si75": [3.82, 0.72, 2.11], "Si76": [6.12, 0.23, 0.39], "Si77": [1.97, 6.35, 1.17], "Si78": [8.0, 2.65, 11.69], "Si79": [2.95, 5.78, 7.85], "Si80": [3.76, 11.54, 11.54], "Si81": [0.41, 1.15, 5.37], "Si82": [2.25, 11.88, 8.77], "Si83": [7.95, 3.77, 8.85], "Si84": [1.83, 7.72, 5.65], "Si85": [2.46, 10.69, 6.08], "Si86": [10.61, 7.2, 6.61], "Si87": [1.05, 2.46, 9.49], "Si88": [10.56, 6.99, 1.92], "Si89": [4.66, 11.19, 4.19], "Si90": [10.52, 4.55, 7.9], "Si91": [2.54, 3.59, 5.66], "Si92": [7.95, 9.63, 0.71], "Si93": [9.93, 8.66, 9.0], "Si94": [10.43, 6.55, 10.97], "Si95": [10.15, 0.79, 2.86], "Si96": [11.5, 10.68, 10.33], "Si97": [10.6, 9.87, 1.92], "Si98": [6.05, 6.09, 3.54], "Si99": [10.74, 1.23, 11.89], "Si100": [1.75, 9.32, 0.18], "Si101": [3.17, 5.84, 3.8], "Si102": [6.7, 8.92, 3.54], "Si103": [7.73, 7.46, 10.43], "Si104": [4.8, 2.09, 4.31], "Si105": [9.32, 2.41, 6.65], "Si106": [7.63, 7.13, 5.74], "Si107": [6.13, 6.09, 8.27], "Ga108": [1.66, 4.98, 10.49]}}, "gap_in_hse06_ev": 7.47, "gap_in_r2scan_ev": 6.37, "levels": [{"charges": "0/−1", "above_valence_edge_in_hse06_ev": 1.87, "below_conduction_edge_in_hse06_ev": 5.6, "above_valence_edge_in_r2scan_ev": 1.15, "notes_on_hse06": ["Here the spin changes on the atoms beside the Ga, and hardly on the Ga itself."]}, {"charges": "−1/−2", "above_valence_edge_in_hse06_ev": 8.91, "below_conduction_edge_in_hse06_ev": -1.44, "above_valence_edge_in_r2scan_ev": 7.88, "notes_on_hse06": ["Here it lies above the conduction edge, so charge −2 is at best metastable."]}], "vertical_levels": [{"from_charge": "0", "to_charge": "−1", "above_valence_edge_in_hse06_ev": 3.82, "below_conduction_edge_in_hse06_ev": 3.65}, {"from_charge": "−1", "to_charge": "0", "above_valence_edge_in_hse06_ev": 0.74, "below_conduction_edge_in_hse06_ev": 6.73}, {"from_charge": "−2", "to_charge": "−1", "above_valence_edge_in_hse06_ev": 5.96, "below_conduction_edge_in_hse06_ev": 1.51}], "states_in_hse06": [{"charge": "0", "unpaired_electrons": 1, "carriers": "on or beside the defect", "lowest_of_the_charges_tried_at_fermi_levels": "below 1.87 eV", "formation_energy_in_r2scan_ev": 5.93, "bonds_of_the_added_Ga": "O at 1.75, O at 1.80, O at 1.85, O at 1.85 Å", "atoms_with_most_spin": [{"atom": "O2", "spin": 0.5, "from_the_added_atom_angstrom": 1.9, "bonds": "Si at 1.63, Ga at 1.85 Å"}, {"atom": "O15", "spin": 0.46, "from_the_added_atom_angstrom": 1.9, "bonds": "Si at 1.64, Ga at 1.85 Å"}], "other_minima": [{"uncorrected_energy_over_this_in_hse06_ev": 0.14, "unpaired_electrons": 1}], "unpaired_electrons_tried_in_either_method": [1], "starts": {"HSE06": 3, "r²SCAN": 9}, "largest_force_ev_per_angstrom": 0.029, "relaxed_positions_of_atoms_that_moved_over_0.15_angstrom": {"O2": [2.34, 5.57, 9.39], "O7": [0.4, 7.3, 5.45], "O8": [8.66, 6.37, 11.03], "O10": [2.09, 7.72, 0.41], "O14": [0.55, 6.26, 2.17], "O15": [2.28, 3.43, 10.06], "O19": [2.19, 5.13, 0.42], "O30": [3.1, 6.41, 2.46], "O32": [3.08, 11.21, 7.59], "O33": [11.15, 5.17, 11.01], "O34": [10.52, 7.37, 0.4], "O43": [2.96, 7.29, 4.86], "O46": [11.22, 11.77, 11.41], "O62": [2.29, 7.03, 7.33], "O64": [1.73, 9.32, 6.24], "Si77": [1.95, 6.4, 1.35], "Si84": [1.87, 7.75, 5.95], "Si94": [10.29, 6.51, 11.07], "Si101": [3.23, 5.96, 3.98], "Ga108": [1.54, 4.89, 10.91]}}, {"charge": "−1", "unpaired_electrons": 0, "lowest_of_the_charges_tried_at_fermi_levels": "above 1.87 eV", "formation_energy_in_r2scan_ev": 7.08, "correction_included_in_hse06_ev": 0.39, "bonds_of_the_added_Ga": "O at 1.77, O at 1.79, O at 1.81, O at 1.87 Å", "unpaired_electrons_tried_in_either_method": [0], "starts": {"HSE06": 1, "r²SCAN": 9}, "largest_force_ev_per_angstrom": 0.015, "relaxed_positions_of_atoms_that_moved_over_0.15_angstrom": {"O10": [2.13, 7.72, 0.46], "O15": [2.28, 3.31, 9.98], "O19": [2.11, 5.11, 0.2], "O30": [3.16, 6.12, 2.27], "O33": [11.23, 5.17, 10.86], "O66": [1.68, 1.3, 8.45], "O68": [4.58, 5.99, 7.92]}}, {"charge": "−2", "unpaired_electrons": 1, "carriers": "on or beside the defect", "formation_energy_in_r2scan_ev": 14.96, "correction_included_in_hse06_ev": 1.62, "bonds_of_the_added_Ga": "O at 1.84, O at 1.87, O at 1.89 Å", "atoms_with_most_spin": [{"atom": "Ga108", "spin": 0.56}], "unpaired_electrons_tried_in_either_method": [1], "starts": {"HSE06": 1, "r²SCAN": 11}, "largest_force_ev_per_angstrom": 0.029, "relaxed_positions_of_atoms_that_moved_over_0.15_angstrom": {"O1": [6.28, 6.9, 9.57], "O2": [3.33, 5.68, 9.5], "O4": [10.26, 8.46, 7.47], "O7": [0.52, 7.4, 5.46], "O8": [8.46, 6.37, 10.98], "O10": [2.1, 7.75, 0.49], "O11": [10.58, 7.28, 9.78], "O13": [9.44, 9.86, 0.66], "O14": [0.48, 6.13, 1.95], "O15": [2.17, 3.39, 10.25], "O16": [2.88, 0.67, 0.84], "O17": [9.15, 1.57, 11.54], "O19": [2.48, 5.16, 0.39], "O20": [8.27, 8.41, 9.24], "O22": [0.63, 9.76, 1.24], "O23": [10.23, 9.93, 9.65], "O30": [2.9, 6.51, 2.6], "O31": [2.63, -0.15, 10.36], "O32": [3.07, 11.36, 7.68], "O33": [10.74, 4.87, 11.15], "O34": [10.33, 7.37, 0.27], "O36": [7.27, 8.59, 11.63], "O39": [6.66, 1.64, 11.96], "O43": [3.09, 7.31, 5.01], "O44": [5.19, 11.67, 11.3], "O45": [9.39, 6.85, 5.63], "O51": [7.48, 9.27, 2.15], "O55": [11.61, 2.02, 10.95], "O62": [2.29, 6.99, 7.45], "O64": [1.85, 9.34, 6.41], "O66": [1.59, 1.47, 8.59], "O67": [9.16, 4.9, 8.71], "O68": [4.76, 6.14, 7.41], "O70": [7.36, 11.21, 0.29], "O71": [7.17, 7.02, 7.07], "Si76": [6.0, 0.27, 0.32], "Si79": [3.25, 5.75, 7.94], "Si80": [3.61, 11.54, 11.61], "Si82": [2.15, 12.01, 8.83], "Si84": [1.97, 7.77, 6.09], "Si85": [2.53, 10.78, 6.28], "Si87": [0.98, 2.61, 9.62], "Si88": [10.44, 6.97, 1.81], "Si92": [7.83, 9.71, 0.64], "Si93": [9.86, 8.5, 9.04], "Si94": [10.13, 6.29, 11.03], "Si101": [3.2, 6.0, 4.06], "Si103": [7.53, 7.54, 10.39], "Si106": [7.81, 7.12, 5.6], "Si107": [6.2, 6.17, 8.1], "Ga108": [1.96, 5.17, 10.69]}}], "notes_on_the_results": {"warnings": ["HSE06 often shares a hole between two O in silica, as at five of our six sites of Al there, where spin resonance finds it on one."]}}